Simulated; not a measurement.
{"formula": "Na5LaW4O16", "space_group": "I4_1/a", "property": "band gap", "method": {"name": "HSE06, without phonons or spin–orbit coupling, but for the values that name the coupling", "program": "dft"}, "notes": ["The change that spin–orbit coupling makes to the gap is from HSE06 made self-consistent with it."], "values": {"band_gap_eV": 6.37, "gap_type": "direct", "valence_top_at": "Γ", "conduction_bottom_at": "Γ", "least_direct_gap_eV": 6.37, "band_gap_with_spin_orbit_eV": 6.33, "least_direct_gap_with_spin_orbit_eV": 6.33}, "structure": {"origin_choice": 2, "cell": {"a": 11.637, "c": 11.447}, "sites": [["Na", "4a", 0, 0.25, 0.125], ["Na", "16f", 0.1226, 0.0449, 0.8404], ["La", "4b", 0, 0.25, 0.625], ["W", "16f", 0.0973, 0.0691, 0.3572], ["O", "16f", 0.0268, 0.3989, 0.2727], ["O", "16f", 0.0607, 0.3677, 0.7972], ["O", "16f", 0.086, 0.4358, 0.5624], ["O", "16f", 0.183, 0.4663, 0.9877]], "relaxed_in": "r²SCAN", "starting_structure": "a calculated one from the Materials Project"}, "ground_state": {"method": "r²SCAN", "program": "dft", "energy_above_hull_meV_per_atom": 8, "band_gap_eV": 5.24, "band_gap_with_spin_orbit_eV": 5.2, "magnetic_order": "none"}, "notes_on_the_results": {"on_the_method": {"known_error": "In our tests on 35 oxides of early transition metals to which it gave over 4 eV, HSE06's gap was always wider than the measured one, mostly an edge of absorption, by 1.0 eV on average."}}, "run_times": {"this_property": ["HSE06 single point with band energies (52 atoms, 2×2×2 k-mesh, bands at 1 k-point): 23 s on 32 vCPUs (AMD EPYC).", "HSE06 single point (52 atoms, 4 k-points): 23 s on 16 vCPUs (AMD EPYC).", "HSE06+SOC single point (52 atoms, 4 k-points): 1.7 min on 32 vCPUs (AMD EPYC).", "Together these used 73 vCPU-minutes."]}}